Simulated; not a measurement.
{"material": "amorphous SiO₂/largely crystalline HfO₂ with an oxide layer of 75% Sn and 25% Tm", "family": "dipole layers between amorphous silica and largely crystalline hafnia", "design": {"dopant": "Sn", "codopant": "Tm", "share": 25}, "added_cations_1e14_per_cm2": {"Sn": 5.44, "Tm": 1.81}, "method": "Learned potentials made this structure. NEP89 quenched the two films, and PET-MAD relaxed them, and then, with every mass set to 25 u, melted the middle of the stack at 5000 K, held it at 3200 K for 4.5 ps, cooled it to 1400 K in 9 ps and then to 100 K, and relaxed it. r²SCAN in our DFT code at 500 eV (PAW, Γ point, dipole correction) then relaxed it for up to 12 steps, towards 0.12 eV/Å. Atoms tagged 0 stayed where the potentials put them, and those tagged 2 moved as one body. The undoped stacks' and crystalline oxides' values were calculated beforehand in our DFT code, with the same PAW files. A threshold shift is the vacuum step of a blank, which is the same stack with a layer of HfO₂, less this stack's. The learned potential is poor for open 4f shells, so it melted Lu in place of Tm, and only the DFT relaxation tells the two apart. There Tm is trivalent, with its 4f electrons held in the core, so their levels are left out of the gap.", "check_against_measurements": "This method missed its check: for six elements, differences between mean shifts were 0.32 V off, where 0.25 was allowed and predicting no change gives 0.44. That supports a large change's direction, and not its size. The other quantities are unchecked. No measured shift was compared for Sn. No measured shift was compared for Tm.", "limits": "There is no silicon channel, gate metal or fixed charge, and the layer was put at the interface by hand. The potentials have no explicit long-range electrostatics. PET-MAD's energies favour large dipoles more than r²SCAN's do, so it probably exaggerates differences between layers. The slab's free faces can set its gap. The melt's height is fixed by an assumed volume for each oxide, which the added thickness mostly repeats.", "note": "This is one small glass. Its step scatters from glass to glass by 0.6 to 1.2 V, depending on the layer, so only the mean of many is a prediction. A state's shares are as our DFT code divides it among the atoms, and another division would give other shares.", "caution": "Some of these results are doubtful; see the notes after them.", "zero_of_the_shifts": "The blank only adds HfO₂ to HfO₂, which should shift nothing, yet its vacuum step lies 0.26 ± 0.05 V from that of the stack with no layer, for an unknown cause. So the zero of these shifts is unsure by about that much, and those from the blank were mostly more negative than the measured ones. This layer's mean shift is negative from the blank and positive from the stack with no layer, so the calculation doesn't show which way it moves a threshold.", "threshold_shift_of_all_cells_V": {"mean": -0.07, "standard_error": 0.075, "cells": 117, "mean_from_the_stack_with_no_layer": 0.19}, "r2SCAN": {"vacuum_step_hafnia_less_silica_eV": -1.573, "slab_gap_eV": 2.902, "highest_filled_state_shares": {"O": 0.96, "Si": 0.01, "Hf": 0.02, "Sn": 0.01, "Tm": 0.0}, "lowest_empty_state_shares": {"O": 0.57, "Si": 0.03, "Hf": 0.05, "Sn": 0.33, "Tm": 0.01}, "threshold_shift_V": -0.289, "largest_force_left_eV_per_angstrom": 0.114, "dopants": {"Sn": {"effective_coordination_number": 5.0, "oxygen_bond_angstrom": 2.036, "share_of_its_oxygens_on_Si": 0.36, "share_of_its_oxygens_on_Hf": 0.48}, "Tm": {"effective_coordination_number": 5.36, "oxygen_bond_angstrom": 2.218, "share_of_its_oxygens_on_Si": 0.5, "share_of_its_oxygens_on_Hf": 0.5}}, "Si_O_Si_bridges": 40, "oxygens_on_one_Si": 16, "O_O_bonds": 0}, "structure_from_the_learned_potentials": {"cell_angstrom": [10.5, 10.5, 29.0], "elements": "O O O O Si O Si O O O O O Si O O Si Si Si O Si Si O O O Si O Si O O Si O O O Si O O O O O Si Si O O Si O O O O O Si Si O O O O O O Si Si O Si O O O Si Si O O Si O O Si O Hf Hf O O O O O O O O O O O O Hf O O Hf Hf O O O Hf Hf O O Hf O Hf Hf O Hf Hf Hf Hf O O Hf O Hf O O O O O O O O O O Hf O O O O Hf Hf Hf Hf O O O O Hf O Hf O O Hf O O O O O Sn Tm Tm Sn O O Sn O O O O O O Sn Sn Sn O O O O", "tags": "01001111001000010100011011110001001000001110110010001011111100011010110121211222221112211222122211121112112111222212111121112122211212222221211111111111111111111111111", "positions_angstrom": [[7.958, 3.794, 7.613], [6.181, 8.476, 9.955], [5.118, 6.359, 5.313], [9.864, 5.05, 6.062], [2.881, 9.699, 9.552], [0.704, 2.79, 9.622], [2.834, 4.582, 11.046], [8.407, 7.321, 10.683], [9.252, 0.925, 7.764], [0.346, 1.408, 5.631], [3.886, 3.762, 12.044], [6.62, 9.999, 7.627], [1.799, 3.466, 8.575], [5.679, 4.941, 7.401], [5.818, 0.955, 5.454], [1.842, 7.392, 11.091], [1.825, 1.175, 6.309], [7.121, 8.211, 11.236], [1.164, 7.209, 6.52], [4.845, 2.131, 6.004], [5.746, 4.946, 5.769], [6.534, 3.574, 9.717], [7.509, 9.701, 11.832], [1.703, 10.051, 6.314], [0.784, 1.359, 10.396], [0.398, 9.783, 12.919], [5.632, 7.343, 13.933], [4.414, 6.26, 14.266], [5.318, 7.782, 7.642], [0.31, 5.913, 7.094], [3.46, 8.271, 5.968], [0.507, 1.811, 11.943], [8.858, 8.914, 8.793], [5.643, 9.071, 8.576], [2.762, 8.722, 10.841], [2.117, 8.838, 8.393], [7.311, 4.863, 5.304], [4.976, 3.59, 5.252], [1.847, 2.175, 7.597], [2.095, 8.552, 6.794], [9.528, 7.54, 9.444], [4.783, 0.936, 15.866], [7.562, 0.58, 9.666], [9.296, 1.217, 6.134], [6.81, 6.348, 14.614], [3.027, 3.88, 9.557], [4.357, 10.012, 8.894], [9.771, 6.56, 8.119], [6.595, 4.396, 12.263], [6.4, 3.652, 8.085], [5.002, 7.804, 6.042], [8.697, 2.614, 5.558], [0.499, 7.471, 10.146], [8.28, 0.032, 5.585], [10.169, 0.266, 10.03], [7.321, 0.494, 15.449], [2.955, 6.197, 10.837], [8.929, 0.017, 9.031], [6.996, 0.616, 11.172], [1.247, 7.286, 12.594], [6.719, 10.214, 5.989], [3.318, 1.574, 5.731], [5.481, 2.404, 7.514], [7.541, 2.018, 11.758], [6.162, 1.575, 15.249], [8.514, 4.124, 6.116], [2.234, 0.635, 10.043], [6.064, 8.851, 5.365], [7.368, 3.567, 11.154], [6.223, 7.517, 12.415], [1.253, 4.799, 7.826], [0.829, 8.424, 13.672], [6.438, 2.485, 21.924], [9.514, 9.51, 19.499], [7.903, 2.482, 23.317], [0.001, 9.027, 17.746], [10.037, 4.259, 20.093], [1.185, 5.985, 21.927], [1.186, 9.489, 21.924], [1.188, 2.488, 21.934], [9.161, 9.498, 21.726], [3.949, 7.739, 23.683], [7.928, 8.053, 16.479], [2.872, 0.844, 13.162], [5.1, 6.096, 17.623], [6.756, 4.23, 23.746], [3.912, 9.499, 21.727], [8.836, 10.05, 16.358], [2.88, 7.906, 16.744], [3.948, 4.237, 23.694], [5.325, 7.733, 22.217], [7.908, 5.982, 23.316], [5.294, 7.682, 19.944], [1.511, 7.738, 23.736], [9.164, 2.486, 21.734], [5.319, 0.735, 22.216], [3.324, 5.802, 16.06], [5.164, 8.714, 14.622], [5.138, 0.669, 20.135], [0.07, 0.738, 22.219], [7.495, 5.79, 18.578], [3.604, 9.491, 15.662], [1.38, 7.613, 18.104], [6.761, 7.733, 23.742], [4.094, 6.074, 19.518], [3.259, 2.167, 16.605], [7.908, 9.487, 23.313], [4.083, 2.397, 19.62], [10.313, 0.741, 20.138], [2.764, 8.1, 19.466], [2.658, 5.985, 23.313], [6.435, 9.484, 21.927], [2.656, 2.486, 23.321], [9.195, 4.237, 23.69], [2.31, 3.262, 19.609], [1.504, 0.735, 23.745], [3.249, 0.835, 18.393], [1.445, 5.798, 15.591], [2.184, 8.798, 14.478], [2.288, 0.636, 15.692], [9.195, 0.734, 23.691], [0.02, 7.748, 20.08], [5.168, 9.107, 17.669], [6.568, 7.634, 18.022], [6.752, 0.735, 23.742], [0.483, 2.86, 14.143], [3.946, 0.738, 23.69], [1.507, 4.239, 23.748], [0.073, 7.738, 22.214], [9.055, 2.274, 19.448], [9.117, 6.199, 19.626], [0.072, 4.234, 22.222], [8.024, 8.105, 19.373], [9.162, 5.988, 21.73], [9.2, 7.739, 23.683], [3.915, 5.983, 21.73], [2.657, 9.49, 23.311], [3.913, 2.49, 21.735], [5.32, 4.231, 22.221], [8.575, 0.32, 18.223], [6.436, 5.981, 21.931], [0.98, 4.154, 18.545], [8.987, 5.053, 16.303], [9.948, 2.991, 17.894], [7.247, 2.782, 19.14], [1.378, 4.529, 11.683], [9.699, 5.09, 13.818], [10.28, 3.735, 12.37], [6.522, 4.049, 17.723], [5.63, 4.314, 14.071], [4.26, 1.804, 12.311], [1.601, 3.383, 16.733], [6.584, 3.092, 15.756], [8.738, 6.598, 15.09], [10.115, 0.477, 15.341], [10.032, 8.018, 14.645], [4.984, 4.348, 20.05], [5.626, 2.08, 13.745], [4.621, 3.044, 17.83], [8.916, 4.05, 11.002], [0.151, 4.256, 15.514], [4.143, 9.605, 19.35], [1.021, 0.853, 13.973], [2.574, 5.674, 18.2], [5.363, 0.689, 11.176], [3.862, 3.939, 15.481], [0.066, 6.032, 18.228]]}, "structure_after_r2SCAN": {"cell_angstrom": [10.5, 10.5, 29.0], "elements": "O O O O Si O Si O O O O O Si O O Si Si Si O Si Si O O O Si O Si O O Si O O O Si O O O O O Si Si O O Si O O O O O Si Si O O O O O O Si Si O Si O O O Si Si O O Si O O Si O Hf Hf O O O O O O O O O O O O Hf O O Hf Hf O O O Hf Hf O O Hf O Hf Hf O Hf Hf Hf Hf O O Hf O Hf O O O O O O O O O O Hf O O O O Hf Hf Hf Hf O O O O Hf O Hf O O Hf O O O O O Sn Tm Tm Sn O O Sn O O O O O O Sn Sn Sn O O O O", "tags": "01001111001000010100011011110001001000001110110010001011111100011010110121211222221112211222122211121112112111222212111121112122211212222221211111111111111111111111111", "positions_angstrom": [[7.958, 3.794, 7.613], [6.22, 8.503, 9.937], [5.118, 6.359, 5.313], [9.864, 5.05, 6.062], [2.88, 9.724, 9.539], [0.713, 2.804, 9.623], [2.923, 4.638, 10.983], [8.443, 7.322, 10.668], [9.252, 0.925, 7.764], [0.346, 1.408, 5.631], [4.088, 3.925, 11.927], [6.62, 9.999, 7.627], [1.799, 3.466, 8.575], [5.679, 4.941, 7.401], [5.818, 0.955, 5.454], [1.875, 7.424, 11.04], [1.825, 1.175, 6.309], [7.183, 8.249, 11.194], [1.164, 7.209, 6.52], [4.845, 2.131, 6.004], [5.746, 4.946, 5.769], [6.579, 3.569, 9.709], [7.6, 9.729, 11.794], [1.703, 10.051, 6.314], [0.794, 1.373, 10.397], [0.578, 9.852, 12.878], [5.745, 7.447, 13.87], [4.509, 6.397, 14.175], [5.318, 7.782, 7.642], [0.31, 5.913, 7.094], [3.46, 8.271, 5.968], [0.493, 1.851, 11.935], [8.858, 8.914, 8.793], [5.643, 9.071, 8.576], [2.78, 8.764, 10.834], [2.117, 8.838, 8.393], [7.311, 4.863, 5.304], [4.976, 3.59, 5.252], [1.847, 2.175, 7.597], [2.095, 8.552, 6.794], [9.548, 7.546, 9.432], [5.03, 1.038, 15.756], [7.595, 0.604, 9.632], [9.296, 1.217, 6.134], [6.932, 6.469, 14.532], [3.055, 3.867, 9.523], [4.357, 10.012, 8.894], [9.771, 6.56, 8.119], [6.798, 4.481, 12.184], [6.4, 3.652, 8.085], [5.002, 7.804, 6.042], [8.697, 2.614, 5.558], [0.516, 7.496, 10.131], [8.28, 0.032, 5.585], [10.193, 0.263, 10.032], [7.555, 0.63, 15.223], [2.964, 6.24, 10.701], [8.958, 0.015, 9.027], [7.09, 0.654, 11.149], [1.338, 7.306, 12.563], [6.719, 10.214, 5.989], [3.318, 1.574, 5.731], [5.481, 2.404, 7.514], [7.675, 2.053, 11.708], [6.368, 1.693, 15.085], [8.514, 4.124, 6.116], [2.236, 0.661, 10.009], [6.064, 8.851, 5.365], [7.512, 3.598, 11.083], [6.267, 7.559, 12.34], [1.253, 4.799, 7.826], [1.032, 8.5, 13.619], [6.713, 2.708, 21.712], [9.738, 9.748, 19.304], [8.178, 2.705, 23.105], [0.203, 9.227, 17.563], [10.308, 4.436, 19.857], [1.46, 6.208, 21.715], [1.46, 9.712, 21.712], [1.463, 2.711, 21.722], [9.436, 9.721, 21.514], [4.224, 7.962, 23.471], [8.092, 8.208, 16.315], [2.956, 1.07, 12.952], [5.326, 6.277, 17.461], [7.03, 4.453, 23.534], [4.187, 9.722, 21.516], [9.034, 10.177, 16.191], [3.013, 7.987, 16.581], [4.222, 4.46, 23.482], [5.6, 7.956, 22.006], [8.183, 6.205, 23.104], [5.546, 7.904, 19.759], [1.785, 7.961, 23.524], [9.438, 2.709, 21.523], [5.594, 0.958, 22.004], [3.351, 5.896, 15.877], [5.37, 8.846, 14.538], [5.424, 0.868, 19.918], [0.344, 0.961, 22.007], [7.658, 6.02, 18.517], [3.821, 9.597, 15.568], [1.557, 7.813, 17.977], [7.036, 7.956, 23.53], [4.35, 6.279, 19.316], [3.495, 2.299, 16.432], [8.183, 9.71, 23.101], [4.362, 2.608, 19.42], [10.566, 0.983, 19.916], [3.012, 8.282, 19.295], [2.932, 6.208, 23.101], [6.71, 9.707, 21.716], [2.931, 2.709, 23.109], [9.47, 4.46, 23.478], [2.585, 3.487, 19.458], [1.778, 0.958, 23.533], [3.451, 1.023, 18.27], [1.456, 5.74, 15.549], [2.435, 8.853, 14.34], [2.536, 0.749, 15.515], [9.47, 0.957, 23.479], [0.27, 7.975, 19.879], [5.287, 9.258, 17.475], [6.764, 7.822, 17.862], [7.027, 0.958, 23.53], [0.569, 2.966, 14.132], [4.22, 0.961, 23.478], [1.782, 4.462, 23.536], [0.348, 7.961, 22.002], [9.323, 2.516, 19.199], [9.336, 6.424, 19.431], [0.346, 4.458, 22.01], [8.27, 8.334, 19.164], [9.437, 6.211, 21.518], [9.474, 7.962, 23.471], [4.19, 6.206, 21.518], [2.931, 9.713, 23.099], [4.187, 2.713, 21.524], [5.595, 4.454, 22.009], [8.799, 0.545, 18.028], [6.711, 6.204, 21.719], [1.298, 4.378, 18.37], [8.908, 5.194, 16.234], [10.119, 3.306, 17.561], [7.53, 3.018, 18.94], [1.533, 4.501, 11.735], [9.733, 5.143, 13.806], [10.359, 3.818, 12.368], [6.788, 4.29, 17.495], [5.77, 4.45, 13.949], [4.409, 1.965, 12.174], [1.842, 3.438, 16.674], [6.791, 3.208, 15.576], [8.884, 6.704, 14.964], [10.347, 0.634, 15.28], [10.239, 8.111, 14.623], [5.25, 4.559, 19.85], [5.752, 2.206, 13.618], [4.892, 3.213, 17.628], [9.06, 4.075, 10.918], [0.085, 4.206, 15.612], [4.354, 9.816, 19.188], [1.179, 0.977, 13.856], [2.775, 5.86, 18.065], [5.463, 0.722, 11.152], [4.003, 4.061, 15.316], [0.25, 6.235, 18.029]]}, "notes_on_the_results": {"known_limit": "Where our DFT code holds a lanthanide's 4f shell in the core, it uses pslibrary's PAW files with an added f projector. That projector was set by agreement with VASP, so a repeat in VASP isn't wholly independent. "}, "run_times": ["melt and quench of 2 cells with the learned potential PET-MAD, 64 runs (167 atoms): 2,134 to 5,450 s each on 4 vCPUs (AMD EPYC, Intel Xeon).", "r²SCAN relaxation in our DFT code, 127 runs (167 atoms): 148 to 1,973 s each on 16 vCPUs (AMD EPYC, Intel Xeon).", "HSE06 single point in our DFT code, 4 runs (167 atoms): 492 to 807 s each on 16 vCPUs (AMD EPYC)."]}